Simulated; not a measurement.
{"formula": "Y3ScC2S2", "space_group": "P3m1", "property": "effective masses", "method": {"name": "r²SCAN without spin–orbit coupling or phonons, as the bare bands' conductivity masses, averaged over each edge's carriers at 300 K", "program": "The DFT code and BoltzTraP2 26.3.1"}, "notes": ["A carrier's mass is the harmonic mean over directions.", "The distance to the next band is the least at one k-point, among the states within 0.1 eV of the edge.", "Spin–orbit coupling splits a degenerate valence top, and can make the holes' density-of-states mass lighter."], "caution": "Some of these results are doubtful; see the notes after them.", "values": {"electron_mass_mₑ": 0.3, "electron_masses_by_direction_mₑ": {"in the ab plane": 0.23, "along c": 0.7}, "electron_density_of_states_mass_mₑ": 0.92, "effective_density_of_conduction_states_at_300_K_per_cm3": 2.2e+19, "conduction_bottom_at": "M", "distance_to_the_next_conduction_band_eV": 0.48, "hole_mass_mₑ": 0.52, "hole_masses_by_direction_mₑ": {"in the ab plane": 0.55, "along c": 0.46}, "hole_density_of_states_mass_mₑ": 0.79, "effective_density_of_valence_states_at_300_K_per_cm3": 1.7e+19, "valence_top_at": "Γ", "distance_to_the_next_valence_band_eV": 0.0}, "structure": {"cell": {"a": 3.648, "c": 12.659}, "sites": [["Y", "1a", 0, 0, 0], ["Y", "1a", 0, 0, 0.2998], ["Y", "1b", "1/3", "2/3", 0.5133], ["Sc", "1b", "1/3", "2/3", 0.7992], ["C", "1c", "2/3", "1/3", 0.4068], ["C", "1c", "2/3", "1/3", 0.8945], ["S", "1a", 0, 0, 0.6643], ["S", "1b", "1/3", "2/3", 0.1502]], "relaxed_in": "r²SCAN", "starting_structure": "a calculated one from the Open Quantum Materials Database"}, "ground_state": {"method": "r²SCAN", "program": "dft", "energy_above_hull_meV_per_atom": 49, "magnetic_order": "none"}, "notes_on_the_results": {"notes": ["Two bands meet at the valence top, to within 5 meV.", "The gap of these bands, 0.26 eV, is well under HSE06's with spin–orbit coupling, 0.61, so a light band's mass is probably too light.", "The remaining notes are on the crystal's structure and ground state.", "In r²SCAN, a gap as narrow as this crystal's is often half the real one, or less."], "on_the_method": {"known_error": "These bands' gap is far from HSE06's, which our tests don't cover, and a light band's mass can then be off by a factor of two or more."}}, "run_times": {"this_property": ["r²SCAN single point with band energies, 2 runs (8 atoms, 225 k-points): 13 s (bands at 54 k-points) and 20 s (bands at 166 k-points) on 4 vCPUs (AMD EPYC).", "r²SCAN single point with band energies, 4 runs (8 atoms, 225 k-points): from 12 s (bands at 230 k-points) to 15 s (bands at 320 k-points) on 16 vCPUs (AMD EPYC), summing to 52 s.", "BoltzTraP2, band interpolation and Boltzmann transport (8 atoms, 6 bands, 662 irreducible k-points): 48 s on 4 vCPUs (AMD EPYC).", "Together these used 19 vCPU-minutes."]}}